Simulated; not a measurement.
{"formula": "Sc4NiBi2", "space_group": "I4/mcm", "property": "plasma frequency and Fermi velocity", "method": {"name": "r²SCAN", "program": "The DFT code and BoltzTraP2 26.3.1", "known_error": "In our tests on 28 metals, its plasma frequencies missed the measured ones by 13% in the median and were mostly too high, most of all in the magnets Fe and FeSn, at 1.7 and 2.6 times the measured."}, "notes": ["BoltzTraP2 interpolated the bands from 210 irreducible k-points. The sums over the Fermi surface are at 300 K, without spin–orbit coupling. The plasma frequency is Drude's, unscreened. All electrons are taken to have one mean free path λ, which isn't calculated. Correlations that make electrons heavier are left out."], "caution": "Some of these results are doubtful; see the notes after them.", "structure": {"cell": {"a": 11.048, "c": 5.412}, "sites": [["Sc", "16k", 0.0795, 0.1954, 0], ["Ni", "4a", 0, 0, 0.25], ["Bi", "8h", 0.1435, 0.6435, 0]], "relaxed_in": "r²SCAN", "starting_structure": "a calculated one, made by putting other elements into a structure from the Materials Project or the Crystallography Open Database and relaxing it with the learned potential PET-OMat"}, "values": {"plasma_frequency_eV": 0.46, "rms_fermi_velocity_1e5_m_per_s": 1.45, "resistivity_times_mean_free_path_1e-16_ohm_m2": 446, "lowest_plasma_frequency_eV": 0.42, "highest_plasma_frequency_eV": 0.52, "resistivity_times_mean_free_path_along_best_axis_1e-16_ohm_m2": 265, "resistivity_times_mean_free_path_along_worst_axis_1e-16_ohm_m2": 679}, "ground_state": {"method": "r²SCAN", "program": "dft", "energy_above_hull_meV_per_atom": 18, "magnetic_order": "none"}, "notes_on_the_results": {"notes": ["The plasma frequency is 0.42 eV in the ab plane and 0.52 along c, with a root mean square of 0.46. On their own k-mesh, these sums have 0.090 states per eV and atom at the Fermi level.", "The resistivity times λ is 679 × 10⁻¹⁶ Ω m² in the ab plane and 265 along c, with a harmonic mean of 446.", "In this method it has few carriers, whose number rests on a slight overlap of the bands, so these figures are only rough.", "The remaining notes are on the crystal's structure and ground state.", "The ground state's bands, in r²SCAN, touch or overlap only slightly, and that functional can close a real gap."]}, "run_times": {"this_property": ["r²SCAN single point with band energies, 5 runs (14 atoms, 160 k-points): from 11 s (bands at 42 k-points) to 30 s (bands at 320 k-points) on 16 vCPUs (AMD EPYC), summing to 1.7 min.", "BoltzTraP2, band interpolation and Boltzmann transport, 3 runs (14 atoms, 10 bands): from 3 s (42 irreducible k-points) to 4 s (210 irreducible k-points) on 4 vCPUs (AMD EPYC), summing to 10 s.", "Together these used 28 vCPU-minutes."]}}